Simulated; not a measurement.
{"material": "amorphous SiO₂/largely crystalline HfO₂ with an oxide layer of 75% Pb and 25% Cs", "family": "dipole layers between amorphous silica and largely crystalline hafnia", "design": {"dopant": "Cs", "codopant": "Pb", "share": 75}, "added_cations_1e14_per_cm2": {"Cs": 1.81, "Pb": 5.44}, "method": "Learned potentials made this structure. NEP89 quenched the two films, and PET-MAD relaxed them, and then, with every mass set to 25 u, melted the middle of the stack at 5000 K, held it at 3200 K for 4.5 ps, cooled it to 1400 K in 9 ps and then to 100 K, and relaxed it. r²SCAN at 500 eV (PAW, Γ point, dipole correction) then relaxed it for up to 12 steps, towards 0.12 eV/Å. Atoms tagged 0 stayed where the potentials put them, and those tagged 2 moved as one body. The undoped stacks' and crystalline oxides' values were calculated beforehand in the DFT code, with the same PAW files. A threshold shift is the vacuum step of a blank, which is the same stack with a layer of HfO₂, less this stack's.", "check_against_measurements": "This method missed its check: for six elements, differences between mean shifts were 0.32 V off, where 0.25 was allowed and predicting no change gives 0.44. That supports a large change's direction, and not its size. The other quantities are unchecked. No measured shift was compared for Cs. No measured shift was compared for Pb.", "limits": "There is no silicon channel, gate metal or fixed charge, and the layer was put at the interface by hand. The potentials have no explicit long-range electrostatics. PET-MAD's energies favour large dipoles more than r²SCAN's do, so it probably exaggerates differences between layers. The slab's free faces can set its gap. The melt's height is fixed by an assumed volume for each oxide, which the added thickness mostly repeats.", "note": "This is one small glass. Its step scatters from glass to glass by 0.6 to 1.2 V, depending on the layer, so only the mean of many is a prediction. A state's shares are as the DFT code divides it among the atoms, and another division would give other shares.", "zero_of_the_shifts": "The blank only adds HfO₂ to HfO₂, which should shift nothing, yet its vacuum step lies 0.26 ± 0.05 V from that of the stack with no layer, for an unknown cause. So the zero of these shifts is unsure by about that much, and those from the blank were mostly more negative than the measured ones.", "threshold_shift_of_all_cells_V": {"mean": -1.32, "standard_error": 0.08, "cells": 127, "mean_from_the_stack_with_no_layer": -1.052}, "r2SCAN": {"vacuum_step_hafnia_less_silica_eV": -0.876, "slab_gap_eV": 2.875, "highest_filled_state_shares": {"Si": 0.02, "O": 0.73, "Hf": 0.01, "Pb": 0.24, "Cs": 0.0}, "lowest_empty_state_shares": {"Si": 0.03, "O": 0.31, "Hf": 0.01, "Pb": 0.66, "Cs": 0.0}, "threshold_shift_V": -0.908, "largest_force_left_eV_per_angstrom": 0.585, "dopants": {"Cs": {"effective_coordination_number": 7.03, "oxygen_bond_angstrom": 3.259, "share_of_its_oxygens_on_Si": 0.78, "share_of_its_oxygens_on_Hf": 0.33}, "Pb": {"effective_coordination_number": 3.14, "oxygen_bond_angstrom": 2.293, "share_of_its_oxygens_on_Si": 0.74, "share_of_its_oxygens_on_Hf": 0.47}}, "Si_O_Si_bridges": 40, "oxygens_on_one_Si": 16, "O_O_bonds": 0}, "structure_from_the_learned_potentials": {"cell_angstrom": [10.5, 10.5, 30.0], "elements": "Si Si Si O O Si O Si O O O O O Si O Si O Si O O O Si O O Si O O O O O Si Si Si O Si Si O Si O O O O Si O Si O O O O O Si Si O O O Si Si O O O Si O O Si O O O O O O O O O O Hf O Hf Hf Hf O O Hf O O O O O O Hf Hf O Hf Hf O O Hf Hf O O Hf Hf Hf O O O Hf O Hf O Hf Hf O O O O O Hf O O Hf O O O O O O O O O O Hf O O O O O Hf O O Hf O O O Hf O O Pb O Pb Cs Pb Pb Pb Cs O O O O Pb", "tags": "011111111000010101011101111100100011001111100111110000000001000010010111211122221121122112212122121221212111221211121122111121211211222121222221111111111111111", "positions_angstrom": [[6.223, 4.49, 6.597], [6.383, 4.603, 9.662], [8.425, 2.523, 10.864], [4.264, 3.04, 12.257], [9.852, 3.408, 18.866], [1.32, 5.604, 10.8], [0.91, 5.02, 9.351], [9.907, 3.867, 17.238], [4.78, 4.045, 17.368], [4.187, 0.811, 5.946], [7.568, 8.087, 6.048], [6.368, 3.982, 8.124], [7.666, 4.291, 5.849], [6.061, 3.083, 17.052], [9.73, 7.758, 7.529], [4.582, 1.425, 12.059], [4.166, 2.169, 8.14], [6.027, 10.445, 16.637], [9.373, 4.705, 7.783], [6.744, 9.151, 10.562], [10.043, 8.276, 10.962], [2.604, 9.623, 12.911], [4.89, 8.663, 6.401], [1.779, 9.748, 14.267], [4.744, 7.349, 12.371], [6.973, 6.132, 10.135], [6.151, 7.746, 13.012], [4.794, 7.497, 10.728], [3.679, 10.112, 8.24], [10.27, 10.38, 7.256], [7.311, 10.325, 9.491], [9.988, 9.17, 8.27], [6.169, 7.696, 6.857], [6.127, 0.39, 8.421], [6.233, 7.649, 10.03], [4.052, 4.515, 11.583], [9.416, 6.224, 5.499], [9.2, 7.764, 5.994], [9.668, 3.115, 9.994], [2.479, 4.615, 11.348], [3.463, 0.538, 12.806], [0.144, 5.468, 11.884], [1.065, 8.522, 10.471], [8.571, 9.499, 8.947], [10.389, 3.931, 8.796], [3.558, 8.28, 12.955], [7.898, 1.087, 10.3], [7.203, 3.593, 10.601], [1.879, 7.103, 10.56], [7.507, 10.087, 17.288], [9.216, 4.729, 6.153], [3.746, 9.859, 6.62], [6.428, 7.874, 8.48], [5.076, 3.48, 5.991], [2.205, 9.547, 6.079], [0.645, 10.102, 5.923], [0.906, 2.618, 6.254], [0.977, 9.071, 8.89], [0.717, 1.18, 5.451], [4.846, 4.604, 10.18], [3.995, 2.358, 6.52], [5.842, 6.102, 6.558], [2.51, 2.918, 6.128], [4.596, 0.791, 8.902], [4.523, 1.008, 10.486], [0.59, 2.769, 7.874], [10.373, 3.712, 5.577], [1.8, 9.566, 11.478], [10.183, 8.895, 5.228], [6.835, 3.582, 15.738], [6.006, 9.896, 15.128], [4.49, 5.715, 12.609], [9.752, 4.562, 22.95], [1.057, 5.935, 21.107], [8.009, 4.707, 19.33], [6.023, 1.236, 12.739], [1.003, 0.427, 23.243], [6.252, 8.336, 24.34], [2.748, 3.089, 24.342], [6.252, 9.809, 22.95], [7.992, 5.919, 21.066], [9.763, 2.0, 20.584], [6.252, 1.837, 22.757], [0.972, 0.683, 21.02], [2.745, 5.98, 19.091], [4.5, 1.792, 24.715], [1.002, 1.797, 24.715], [4.452, 0.707, 21.122], [6.333, 2.022, 20.624], [9.752, 3.091, 24.342], [2.753, 9.812, 22.956], [9.733, 7.407, 20.701], [6.249, 3.088, 24.342], [8.648, 4.934, 17.224], [1.002, 7.045, 24.716], [9.755, 8.34, 24.344], [4.484, 9.835, 19.445], [2.752, 1.84, 22.757], [6.237, 8.555, 19.118], [4.502, 0.425, 23.242], [4.5, 5.674, 23.235], [7.918, 9.846, 19.378], [6.255, 7.086, 22.753], [4.475, 5.916, 21.052], [7.998, 1.793, 24.713], [1.043, 9.9, 19.302], [6.246, 5.74, 19.135], [2.766, 2.038, 20.607], [8.003, 7.042, 24.709], [1.001, 5.679, 23.239], [6.225, 7.231, 20.634], [0.998, 4.239, 24.768], [8.046, 3.224, 20.752], [9.675, 0.675, 19.014], [0.931, 3.192, 20.871], [4.5, 4.234, 24.763], [1.097, 4.682, 19.472], [0.964, 8.469, 20.84], [9.758, 1.842, 22.758], [2.753, 8.338, 24.342], [9.697, 8.633, 18.942], [4.683, 3.189, 20.554], [10.004, 2.662, 16.22], [8.066, 0.67, 21.078], [8.0, 4.235, 24.764], [7.996, 8.451, 20.898], [9.754, 9.812, 22.955], [4.498, 8.433, 20.938], [2.774, 0.689, 19.135], [6.251, 4.559, 22.95], [2.753, 7.341, 20.647], [2.745, 8.69, 19.101], [4.503, 7.04, 24.709], [2.751, 7.089, 22.755], [9.763, 7.091, 22.756], [1.028, 10.015, 17.244], [8.001, 5.674, 23.238], [6.205, 0.576, 19.31], [2.749, 4.562, 22.953], [8.002, 0.424, 23.242], [4.504, 9.482, 24.767], [8.001, 9.484, 24.768], [1.004, 9.488, 24.772], [4.346, 4.686, 19.234], [5.67, 1.536, 16.724], [2.67, 3.456, 19.121], [2.778, 0.305, 16.142], [4.679, 9.765, 17.323], [9.632, 0.424, 16.394], [0.907, 2.853, 13.465], [10.044, 6.904, 17.171], [9.011, 6.829, 12.127], [7.174, 9.809, 13.322], [5.454, 6.86, 16.112], [8.733, 2.473, 12.428], [9.792, 6.003, 19.239], [0.735, 4.845, 17.3], [6.848, 3.12, 18.532], [6.867, 3.401, 13.551]]}, "structure_after_r2SCAN": {"cell_angstrom": [10.5, 10.5, 30.0], "elements": "Si Si Si O O Si O Si O O O O O Si O Si O Si O O O Si O O Si O O O O O Si Si Si O Si Si O Si O O O O Si O Si O O O O O Si Si O O O Si Si O O O Si O O Si O O O O O O O O O O Hf O Hf Hf Hf O O Hf O O O O O O Hf Hf O Hf Hf O O Hf Hf O O Hf Hf Hf O O O Hf O Hf O Hf Hf O O O O O Hf O O Hf O O O O O O O O O O Hf O O O O O Hf O O Hf O O O Hf O O Pb O Pb Cs Pb Pb Pb Cs O O O O Pb", "tags": "011111111000010101011101111100100011001111100111110000000001000010010111211122221121122112212122121221212111221211121122111121211211222121222221111111111111111", "positions_angstrom": [[6.223, 4.49, 6.597], [6.344, 4.583, 9.666], [8.392, 2.522, 10.84], [4.23, 2.982, 12.275], [9.936, 2.358, 18.515], [1.295, 5.569, 10.823], [0.909, 5.003, 9.363], [9.997, 2.816, 16.901], [5.005, 3.257, 16.943], [4.187, 0.811, 5.946], [7.568, 8.087, 6.048], [6.368, 3.982, 8.124], [7.666, 4.291, 5.849], [6.141, 2.099, 16.799], [9.73, 7.758, 7.529], [4.594, 1.382, 12.058], [4.166, 2.169, 8.14], [5.978, 9.637, 16.412], [9.373, 4.705, 7.783], [6.7, 9.157, 10.533], [10.06, 8.297, 10.972], [2.631, 9.552, 12.845], [4.89, 8.663, 6.401], [1.703, 9.638, 14.126], [4.731, 7.281, 12.24], [6.914, 6.1, 10.114], [6.22, 7.631, 12.693], [4.706, 7.463, 10.6], [3.679, 10.112, 8.24], [10.27, 10.38, 7.256], [7.302, 10.317, 9.481], [9.988, 9.17, 8.27], [6.169, 7.696, 6.857], [6.127, 0.39, 8.421], [6.206, 7.631, 10.03], [4.022, 4.444, 11.576], [9.416, 6.224, 5.499], [9.2, 7.764, 5.994], [9.637, 3.11, 9.974], [2.444, 4.563, 11.364], [3.52, 0.45, 12.814], [0.1, 5.438, 11.882], [1.078, 8.502, 10.454], [8.571, 9.499, 8.947], [10.389, 3.931, 8.796], [3.584, 8.207, 12.903], [7.895, 1.072, 10.297], [7.16, 3.565, 10.599], [1.853, 7.067, 10.578], [7.489, 9.234, 16.939], [9.216, 4.729, 6.153], [3.746, 9.859, 6.62], [6.428, 7.874, 8.48], [5.076, 3.48, 5.991], [2.205, 9.547, 6.079], [0.645, 10.102, 5.923], [0.906, 2.618, 6.254], [0.977, 9.071, 8.89], [0.717, 1.18, 5.451], [4.803, 4.523, 10.168], [3.995, 2.358, 6.52], [5.842, 6.102, 6.558], [2.51, 2.918, 6.128], [4.596, 0.791, 8.902], [4.507, 0.996, 10.482], [0.59, 2.769, 7.874], [10.373, 3.712, 5.577], [1.881, 9.555, 11.388], [10.183, 8.895, 5.228], [7.085, 2.094, 15.521], [5.863, 9.414, 14.823], [4.458, 5.672, 12.565], [9.839, 3.513, 22.607], [1.157, 4.883, 20.741], [8.113, 3.682, 19.03], [6.055, 1.212, 12.695], [1.09, -0.622, 22.9], [6.338, 7.286, 23.997], [2.834, 2.04, 23.999], [6.338, 8.76, 22.608], [8.104, 4.897, 20.736], [9.857, 0.955, 20.257], [6.338, 0.788, 22.414], [1.06, -0.358, 20.681], [2.868, 4.946, 18.726], [4.586, 0.743, 24.372], [1.088, 0.748, 24.372], [4.502, -0.328, 20.786], [6.432, 1.015, 20.312], [9.838, 2.042, 23.999], [2.84, 8.763, 22.613], [9.797, 6.369, 20.355], [6.335, 2.039, 23.999], [8.697, 3.841, 16.864], [1.088, 5.996, 24.373], [9.841, 7.291, 24.001], [4.557, 8.804, 19.142], [2.839, 0.79, 22.414], [6.301, 7.538, 18.768], [4.588, -0.624, 22.899], [4.586, 4.625, 22.892], [7.988, 8.848, 19.014], [6.341, 6.037, 22.41], [4.56, 4.872, 20.699], [8.084, 0.744, 24.37], [1.097, 8.865, 18.972], [6.368, 4.741, 18.83], [2.865, 1.023, 20.265], [8.089, 5.993, 24.366], [1.088, 4.63, 22.896], [6.314, 6.223, 20.294], [1.084, 3.19, 24.426], [8.162, 2.204, 20.444], [9.742, -0.367, 18.704], [1.042, 2.158, 20.489], [4.587, 3.184, 24.42], [1.215, 3.648, 19.096], [1.022, 7.421, 20.493], [9.844, 0.792, 22.415], [2.839, 7.289, 23.999], [9.763, 7.575, 18.559], [4.758, 2.163, 20.232], [10.203, 1.625, 15.881], [8.15, -0.356, 20.74], [8.086, 3.186, 24.421], [8.079, 7.438, 20.536], [9.841, 8.763, 22.612], [4.577, 7.387, 20.613], [2.842, -0.32, 18.784], [6.337, 3.51, 22.607], [2.828, 6.296, 20.304], [2.815, 7.66, 18.779], [4.59, 5.991, 24.366], [2.837, 6.04, 22.412], [9.849, 6.042, 22.413], [1.11, 9.103, 16.941], [8.087, 4.625, 22.894], [6.279, -0.449, 19.035], [2.835, 3.512, 22.61], [8.088, -0.625, 22.899], [4.59, 8.433, 24.424], [8.087, 8.435, 24.425], [1.09, 8.438, 24.429], [4.481, 3.67, 18.904], [5.418, 0.65, 16.763], [2.803, 2.424, 18.729], [2.824, -0.167, 16.195], [4.693, 8.804, 17.036], [9.775, -0.588, 15.956], [1.022, 2.396, 13.23], [9.978, 5.869, 16.813], [9.052, 6.875, 12.21], [7.178, 9.704, 13.201], [4.745, 6.229, 15.87], [8.722, 2.47, 12.403], [9.875, 4.96, 18.883], [0.795, 3.842, 16.953], [6.864, 2.145, 18.301], [6.977, 3.155, 13.65]]}, "run_times": ["melt and quench of 2 cells with the learned potential PET-MAD, 64 runs (159 atoms): 3,173 to 6,071 s each on 4 vCPUs (AMD EPYC).", "r²SCAN relaxation, 127 runs (159 atoms): 117 to 1,198 s each on 16 vCPUs (AMD EPYC, Intel Xeon).", "HSE06 single point, 4 runs (159 atoms): 474 to 796 s each on 16 vCPUs (AMD EPYC, Intel Xeon)."]}